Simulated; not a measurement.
{"formula": "TaRh3Al2", "space_group": "P4/mmm", "property": "phonon-limited electrical resistivity", "method": {"name": "Harmonic phonons and their coupling to the electrons by linear response in PBEsol, with spin–orbit coupling, and then the Boltzmann equation, whose result our own script scales to the converged plasma energy", "program": "dft", "known_error": "In our tests on 16 heavy metals it gave 0.6 to 1.3 times the measured resistivities, and typically 0.85 times."}, "notes": ["The mesh of phonons stands for a supercell 12 Å wide. The electrons' smearing of 0.4 eV, with which the phonons were calculated, can hide a weak charge-density wave. For the sums over the Fermi surface, the phonons and their coupling were interpolated onto a much denser mesh.", "The resistivity that is given without an axis is the inverse of the conductivity's mean over directions, the mean free path is a mean too, and the plasma energy a root mean square.", "In our tests on 19 superconductors, which were without spin–orbit coupling, λ in PBEsol missed the value inferred from experiment by a factor of 1.4 on average.", "It's in PBEsol since we don't run r²SCAN's linear response with spin–orbit coupling."], "caution": "Some of these results are doubtful; see the notes after them.", "values": {"resistivity_300K_microohm_cm": 8.7, "resistivity_by_axis_300K_microohm_cm": {"a": 9.2, "c": 7.9}, "resistivity_rise_300K_percent_per_K": 0.35, "resistivity_77K_microohm_cm": 1.6, "resistivity_of_8nm_wire_along_best_of_three_axes_300K_microohm_cm": 22, "current_weighted_mean_free_path_300K_nm": 19, "drude_lifetime_300K_fs": 20, "electronic_thermal_conductivity_by_wiedemann_franz_300K_W_per_m_K": 84, "plasma_energy_eV": 5.3, "plasma_energy_by_axis_eV": {"a": 5.3, "c": 5.2}, "root_mean_square_fermi_speed_1e6_m_per_s": 0.69, "states_of_both_spins_at_fermi_level_per_eV_per_atom": 0.31, "electron_phonon_coupling_lambda": 0.27, "transport_electron_phonon_coupling": 0.28, "phonon_energy_below_which_half_of_the_transport_coupling_lies_meV": 12, "phonon_energy_below_which_half_of_the_resistivity_at_77K_lies_meV": 12}, "structure": {"cell": {"a": 2.902, "c": 9.961}, "sites": [["Ta", "1a", 0, 0, 0], ["Rh", "1d", 0.5, 0.5, 0.5], ["Rh", "2h", 0.5, 0.5, 0.1914], ["Al", "2g", 0, 0, 0.3439]], "relaxed_in": "r²SCAN", "starting_structure": "a calculated one from the Open Quantum Materials Database"}, "ground_state": {"method": "r²SCAN", "program": "dft", "energy_above_hull_meV_per_atom": 0, "magnetic_order": "none"}, "notes_on_the_results": {"notes": ["The values aren't for the structure given, but for the one to which it relaxes again in PBEsol without spin–orbit coupling, where its volume is 0.9% smaller.", "In μΩ cm, the resistivity is 1207 times the transport coupling, λ_tr, over the square of the plasma energy in eV, times 0.97 for how fully 300 K excites the phonons, and times 0.75 for the rest: the current favours the states that scatter least, and the bands change within kT of the Fermi level. The rise with temperature and the value at 77 K are by Ziman's formula, which at 77 K lay 10 to 80% above the full Boltzmann equation in our tests.", "The wire is a square one along c, the best of three directions at right angles, whose walls scatter every electron diffusely. Wires in other directions may differ: in our two tests on cubic metals, they gave up to 7% more in NiAl, and about twice as much in ReO₃.", "The mean free path isn't scaled to the converged plasma energy, and its convergence with the mesh for the Fermi surface wasn't checked. With an eighth of the points on the mesh for the Fermi surface, the resistivity comes out within 1%, and the wire's differs by under 1%. The full mesh's density of states is within 3% of the converged one. The phonons' own mesh wasn't refined. At q = (0, 0, 0.5), q = (0.5, 0, 0.5) and q = (0.5, 0.5, 0.5) in the reciprocal axes of the cell that is given, where a distortion would double the primitive cell, the phonons are merely interpolated, so an instability there could be missed."]}, "run_times": {"this_property": ["PBEsol single point, 2 runs (6 atoms): 5 s (128 k-points) and 12 s (1,152 k-points) on 4 vCPUs (Intel Xeon).", "PBEsol relaxation (6 atoms, 486 k-points, 6 steps): 13 s on 4 vCPUs (Intel Xeon).", "PBEsol+SOC DFPT electron–phonon coupling with its ground state, Boltzmann resistivity and Eliashberg equations (6 atoms, 432 k-points, 16-point q-mesh, 8,192-point fine k- and q-mesh): 56 min on 60 vCPUs (Intel Xeon).", "Together these used 56 vCPU-hours."]}}